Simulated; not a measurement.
{"formula": "ErPt", "space_group": "Pnma", "property": "optical response and colour of a metal", "method": {"name": "r²SCAN", "program": "our DFT code", "known_error": "In our tests on 21 metals, its reflectance near 633 nm missed the measured one by 4 percentage points in the median, but by 19 to 28 in copper, TiN and AuAl₂, and in an earlier test by 38 in VN."}, "notes": ["The spectrum is that of independent particles, without local fields or spin–orbit coupling. The free electrons' damping isn't calculated, but taken as 0.1 eV. The transitions between bands are smeared by 0.1 eV, and their lifetimes, which would smooth peaks and dips, are left out.", "A reflectance is a flat surface's at normal incidence, and the colour is that of its mirror reflection in daylight. They and ε are means over polarisations. The film is free-standing and has that mean ε, and the sunlight is AM1.5G. The sphere is far smaller than the wavelength, and a value for a range is a mean over photon energy. The dip is the lowest clear local minimum from 390 to 750 nm, and its place is only rough.", "The 4f electrons of Er are held in the core, so every transition from or to them is missing.", "The lowest plasmon is taken as the first energy at which ε₁ rises through zero with an ε₂ under 2, or under 5 if that zero is sharp. The strongest peak of energy loss can lie far higher. Over 8 eV ε₁ often grazes zero, so the plasmon can be many eV wide, and another zero could have counted. Its energy hasn't been tested against measurement.", "The remaining notes are on the crystal's structure and ground state.", "Er is calculated as trivalent, with its 4f electrons held in the core, so their moment and levels are left out. Its PAW file is pslibrary's, regenerated with an added f projector that was set by agreement with VASP.", "The ground state's values with spin–orbit coupling are our DFT code's without it, plus the changes that VASP finds in r²SCAN, since our DFT code can't add it with our PAW files that hold 4f electrons in the core."], "structure": {"cell": {"a": 6.927, "b": 4.46, "c": 5.488}, "sites": [["Er", "4c", 0.1828, 0.25, 0.142], ["Pt", "4c", 0.0437, 0.25, 0.6567]], "relaxed_in": "r²SCAN", "starting_structure": "a calculated one from the Materials Project"}, "values": {"unscreened_plasma_energy_of_free_electrons_eV": 4.13, "least_unscreened_plasma_energy_over_polarisations_eV": 3.37, "polarisation_of_plasmon_and_onset": "along b", "lowest_plasmon_eV": 13.61, "interband_onset_eV": null, "reflectance_percent": {"450 nm": 47, "550 nm": 43, "633 nm": 46, "650 nm": 47}, "permittivity_at_633_nm": {"ε1": 0.75, "ε2": 13}, "dip_in_reflectance": {"wavelength_nm": 540, "reflectance_percent": 42}, "interband_ε2": {"0.5 eV": 39, "0.75 eV": 34, "1 eV": 37, "1.25 eV": 31, "1.5 eV": 20, "2 eV": 13, "3 eV": 15, "5 eV": 8.5}, "colour_CIELAB": {"L*": 72, "a*": 4, "b*": -3, "C*": 5}, "sunlight_absorbed_by_an_opaque_piece_percent": 44, "daylight_through_a_10_nm_film_percent": 33, "width_of_hyperbolic_range_eV": 0.0, "absorption_of_a_small_sphere_in_water_um2_per_um3": {"400 to 700 nm": 16, "700 to 1350 nm": 6.3}, "mean_interband_ε2_from_800_to_2500_nm": 32}, "ground_state": {"method": "r²SCAN", "program": "our DFT code", "energy_above_hull_meV_per_atom": 0, "magnetic_order_without_4f_moments": "none"}, "notes_on_the_results": {"notes": ["The free electrons' plasma energy is 4.13 eV (4.3 along a, 4.6 along b and 3.4 along c). The plasmon is given for light polarised along b, where the crystal conducts best. That polarisation's ε₁ first rises through zero at 2.14 eV, but with an ε₂ of 9.7 that is too damped to count as a plasmon. The lowest zero that is sharp, or has little loss, is the plasmon at 13.61 eV.", "For light polarised along b, the ε₂ of the transitions between bands is already over 1 at 0.3 eV, the lowest energy that is looked at, so no onset is given. A clear window, in which it stays under 1 just above the plasmon, is looked for only where the plasmon lies under 5 eV.", "At 633 nm, by axis, ε is 2.8 + 17i along a, −1.4 + 11i along b and 0.82 + 11i along c. Depending on the polarisation, it reflects 49% along a, 47% along b and 43% along c, a contrast of 6 points.", "The absorption of a small sphere of it in water has no strong, clear peak between 0.5 and 5 eV, but rises to 56 μm² per μm³ by 5 eV. The sphere's plasmon needs ε₁ near −3.5 and a small ε₂.", "From 2.30 eV to 3.30 eV, ε₁ is negative for one polarisation and positive for another, and that is the widest of several such stretches. But to count as hyperbolic it has to be larger in size than ε₂ in both, and no such range is 0.05 eV wide. Within that stretch it comes nearest at 2.48 eV, where ε is −3.4 + 16i along a, 6.3 + 11i along b and 6.9 + 12i along c."]}, "run_times": {"this_property": ["Our DFT code, r²SCAN single point with independent-particle optics (8 atoms, 360 k-points, 89 empty bands): 25 min on 4 vCPUs (AMD EPYC)."]}}